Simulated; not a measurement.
{"defect": "a dangling bond on Ge, backed by three Si", "passivant": "H", "place": "0.6 Å into the Si₀.₇₅Ge₀.₂₅ from interface 2, relaxed Si₀.₇₅Ge₀.₂₅(001) under SiO₂", "stack": "SiO₂ on relaxed Si₀.₇₅Ge₀.₂₅(001)", "series": ["one dangling bond's passivants (at H112, a dangling bond on Ge, backed by three Si) in a stack of SiO₂ on relaxed Si₀.₇₅Ge₀.₂₅(001), by the passivant", "H on the dangling bonds in a stack of SiO₂ on relaxed Si₀.₇₅Ge₀.₂₅(001)", "H, at the dangling bond that H112 leaves in a stack of SiO₂ on relaxed Si₀.₇₅Ge₀.₂₅(001), and in stacks of the same bonding, by the channel's share of Ge"], "model": "The clean cell has 212 atoms and is 11.0 × 11.0 Å in the plane. It repeats 18 Å of Si₀.₇₅Ge₀.₂₅ and 12 Å of amorphous SiO₂, with no vacuum. In the plane the Si₀.₇₅Ge₀.₂₅ has r²SCAN's lattice constant (a = 5.495 Å). The alloy is ordered, but its atoms that bond to the film's anions are all Si, and those that bear H are Ge. Its band edges are those of a 16-atom cell of another order, which in r²SCAN lay within 0.06 eV (about 10% of the gap) of the mean of six random 64-atom ones. The film is one small, fully bonded network of about 2.3 g/cm³, which stands in for the glass. The channel's atoms with one, two and three bonds to O number 5, 2 and 1 at interface 1, and 4, 3 and 2 at interface 2. The cell has the bonds of a model of SiO₂ on relaxed Si₀.₅Ge₀.₅(001). That is one of 48 networks that were annealed by switching bonds under a model of springs, with four H atoms on chosen sorts of site. The learned potential PET-MAD relaxed the lowest, and r²SCAN chose among eight for a low energy, a clean gap, a small field in the channel and a usual density. The cell was aged until 47 anneals and pushes with PET-MAD proposed nothing that r²SCAN put 0.01 eV lower. r²SCAN then relaxed its atoms and its period. A real interface has many local structures, and this is only one. The alloy's order has two planes of pure Si and two of half Ge in turn, which a trend with depth will follow.", "method": "Plane-wave PAW DFT in our DFT code, with waves that fade out about a cutoff of 510 eV and end at 561, the one k-point (¼, ¼, ¼) and 0.01 eV of Gaussian smearing. The meta-GGA r²SCAN and the screened hybrid HSE06 each relaxed all the atoms, at a fixed lattice. The learned potential PET-MAD, which knows no charge, relaxed 10 starts of the bare defect and 12 with the passivant, and proposed their forms. Rough neutral single points, and then the relaxed states' orbitals, suggested which charges could be stable with the Fermi level between about -1.6 and 2.6 eV on HSE06's scale below. No charge past ±4 was tried, nor past ±2 in a cell that differs from the clean one only by an O atom or an added H. r²SCAN relaxed the likeliest forms, and any that were built by rule, with the charge +1, 0 or −1 when bare and 0 with the passivant. In each charge that the passivated one held, it also relaxed any new form among the lowest two that another learned potential found from those forms and 32 or more distortions. HSE06 relaxed the lowest of them, and further starts. Each charge's lowest state was then solved again with a free spin and a search for lower electronic states. A charge counts only if it stays at the defect, and its periodic images are removed by this study's own solution of Komsa and Pasquarello's model for layered dielectrics. The single points are only of the charges that HSE06 holds. So small a cell can't show a shallow level. A layer's band edges are calculated apart, in the same functional on a k-mesh, and lined up by the potential at its inner atoms. They are the bulk material's, and lack a thin layer's confinement, though a monolayer's are those of the lone sheet. A crystal's have r²SCAN's shift from spin–orbit coupling, which nothing else has, and a glass's lie in the tails of its bands. No energy has vibrations or temperature.", "known_errors": "Against 10 measured activation energies of H₂'s reaction with dangling bonds and of the H's loss, with zero-point terms, HSE06 was 0.35 eV off on average (16% of their size). That missed our marks, but beat predicting no change between like cases. The others' mean misses were: HISS 0.36 eV (17%), r²SCAN 0.39 eV (18%). At the Si and Ge of a channel, its barriers counted from H₂ in the gas were on average 0.33 eV too low (21%), and its energies to free an H atom 0.48 eV too high (18%). Some of the measured barriers count from H₂ dissolved in the oxide, which could move that first error by 0.1 eV (6%) either way. Those are all in Si, SiGe, SiC or SiO₂, and no other material's, passivant's or step's energy was checked. r²SCAN's anharmonic X–H stretches were on average 2.6% from 12 measured ones, some of them on free surfaces. That failed our check, as it did no better between like cases than predicting no change. Against 10 measured levels of dangling bonds at Si and SiC under SiO₂, HSE06 was 0.58 eV off on average (28% of the gap). That failed our check, as it did no better between like cases than predicting no change. On Si its +1/0 levels were on average 0.31 eV too low (28%), and its 0/−1 levels 0.13 eV too high (12%). On SiC those of a C adatom over a second-layer C, which may not be the measured centre, were 2.01 eV too high (62%). Against 46 measured levels of main-group defects in bulk crystals, placed in the middle of such stacks' channels, HSE06 gave a value for 43, and was 0.13 eV off on average (7% of the gap). That missed our marks, but beat predicting no change between like cases. Against 24 measured levels of transition metals placed likewise, HSE06 was 0.18 eV off on average (13% of the gap). That passed our check. Against 9 measured levels in insulators, which are less surely assigned, HSE06 gave a value for 7, and was 0.54 eV off on average (8% of the insulator's calculated gap), mostly too low. That missed our marks, but beat predicting no change between like cases. Against 36 measured valence offsets at insulators, HSE06 was 0.73 eV off on average (36% of their size), mostly too low. That missed our marks, but beat predicting no change between like cases. HSE06's isotropic hyperfine couplings were a median of 22% from 9 measured ones. That missed our marks, but beat predicting no change between like cases. A 4×4 k-mesh moved r²SCAN's formation energies of seven defects by up to 0.03 eV (about 1%) in a stack on Si that is 12 Å wide, and a Si vacancy's by 0.18 eV (about 5%) in one of 11 Å. The search for forms had one round unless the method says two, and it can miss a lower one, above all in a glass. After one round, a harder search put some charge over 0.1 eV lower in r²SCAN in 18 of 70 random defects, by 0.55 eV on average (19% of those formation energies) and up to 1.3. After two, a third round did so in 8 of 50 others, by 0.47 eV on average (23% of those formation energies) and up to 1.0. A state with fewer than two unpaired electrons had our DFT code's light search for lower electronic states, and its standard one lowered none of 180 such states. In 139 defects, VASP's r²SCAN levels on the same structures differed by 0.02 eV on average (0.8% of the first layer's HSE06 gap). In 73 cases drawn at random, a wider search from another seed found a passivated form over 0.1 eV lower in r²SCAN for 21, by up to 3.44 eV (74% of its binding energy). In 69 cases, VASP's r²SCAN binding energy on the same structures differed by 0.03 eV on average (0.5%).", "notes": ["The passivated site is the clean stack's own, which was built round this H.", "In each charge the search preferred forms in which the passivant stays as a cap on that atom. One with other bonds can be lower.", "The lone interstitial: In HSE06's charge +1 it brings the new bonds Si49–H213 and Si58–H213. In HSE06's charge −1 it brings the new bond Si49–H213.", "Bare: At a level outside the gap of Si₀.₇₅Ge₀.₂₅, one of the two charges would in time give its carrier to those bands. It stays at the defect here, since this thin cell's gap is wider or its own atoms hold it.", "With the passivant: No other charge was run, as no form had an orbital at the defect that could take one in that range. This cell can't show a shallow level.", "With the passivant: The defect may have further levels in its own layer's wider gap, since a charge whose orbital lies in the bands of Si₀.₇₅Ge₀.₂₅ can't be kept on it here."], "conventions": "Edges, levels and orbitals count from each functional's own valence edge of Si₀.₇₅Ge₀.₂₅, where that layer comes nearest to the bare defect, though a lone interstitial inside that layer counts from the edge at its own place. A built-in field makes that edge vary with depth, which moves any energy that changes the charge. A binding energy is what it takes to remove the passivant, and a reaction energy is negative where passivation gives energy off. An energy at an edge or at mid-gap has the Fermi level there in Si₀.₇₅Ge₀.₂₅, and each defect in its lowest held charge. Atoms keep their numbers in the clean stack, added ones follow those, and z runs across the layers. Each near atom is at its periodic image nearest the defect, so a bond may cross the cell's edge. An IAO charge is an atom's charge in our DFT code's intrinsic atomic orbitals.", "band_edges_eV": {"HSE06": {"Si₀.₇₅Ge₀.₂₅": {"valence": 0.0, "conduction": 1.01}, "amorphous SiO₂": {"valence": -4.04, "conduction": 3.44}}, "HISS": {"Si₀.₇₅Ge₀.₂₅": {"valence": 0.0, "conduction": 1.27}, "amorphous SiO₂": {"valence": -4.54, "conduction": 4.0}}, "TASK": {"Si₀.₇₅Ge₀.₂₅": {"valence": 0.0, "conduction": 0.94}, "amorphous SiO₂": {"valence": -3.8, "conduction": 4.7}}, "r²SCAN": {"Si₀.₇₅Ge₀.₂₅": {"valence": 0.0, "conduction": 0.67}, "amorphous SiO₂": {"valence": -3.42, "conduction": 2.95}}, "G₀W₀ from HSE06, in the bulk crystal, on HSE06's scale, with no like correction to the defect's levels": {"known_error": "G₀W₀'s edges aren't shown to be better than the hybrids'. It has no vertex terms or vibrations, its gap of Si is 1.41 eV, or 26% over the 1.12 measured at room temperature, and a start from r²SCAN made seven crystals' gaps 6 to 15% narrower.", "Si₀.₇₅Ge₀.₂₅": {"valence": -0.55, "conduction": 0.72}}}, "binding_energy_eV": {"against a free H atom": {"with both in charge 0": {"HSE06": 3.14, "HISS": 3.22, "r²SCAN": 3.17}, "at the valence edge": {"HSE06": 3.14, "HISS": 3.22, "r²SCAN": 3.17}, "at mid-gap": {"HSE06": 3.14, "HISS": 3.22, "r²SCAN": 3.17}, "at the conduction edge": {"HSE06": 2.84, "HISS": 2.98, "r²SCAN": 2.96}}, "against interstitial H, as found at one place 8.6 Å into the Si₀.₇₅Ge₀.₂₅": {"at the valence edge, where HSE06 gives that the charge +1": {"HSE06": 1.9, "r²SCAN": 2.02}, "at mid-gap, where HSE06 gives that the charge +1": {"HSE06": 2.4, "r²SCAN": 2.33}, "at the conduction edge, where HSE06 gives that the charge −1": {"HSE06": 1.63, "r²SCAN": 1.79}}}, "reaction_energy_at_mid-gap_eV": {"exchanging atoms with H₂ molecules": {"HSE06": -0.88, "HISS": -0.96, "r²SCAN": -0.83}}, "effect on the gap of Si₀.₇₅Ge₀.₂₅": {"bare, it has a deep level in the gap; with the passivant, it is neutral across the gap": ["HSE06", "HISS", "r²SCAN"]}, "lowest_held_charges_as_the_Fermi_level_rises_through_that_gap": {"bare": {"HSE06": ["0", "−1"], "HISS": ["0", "−1"], "TASK": ["0", "−1"], "r²SCAN": ["0", "−1"]}, "passivated": {"HSE06": ["0"], "HISS": ["0"], "r²SCAN": ["0"]}}, "charge_transition_levels_eV": {"bare": {"+1/0": {"HSE06": -0.23, "HISS": -0.14, "TASK": -0.56, "r²SCAN": -0.43}, "0/−1": {"HSE06": 0.7, "HISS": 1.03, "TASK": 0.53, "r²SCAN": 0.46}}, "passivated": "No deep level was found."}, "agreement_of_the_functionals": {"spread_of_the_binding_energy_at_mid-gap": "0.08 eV, or 3% of HSE06's binding energy", "all_give_the_reaction_with_the_elements_one_sign": true, "all_give_one_effect_on_the_gap": true}, "bare_at_mid-gap_in_HSE06": [{"charge": "0", "net_spin_moment_mu_B": 1, "atoms": [{"atom": "Ge5", "bonds_angstrom": {"Si14": 2.402, "Si13": 2.405, "Si4": 2.441}, "bond_angles_degrees": [103.5, 111.1, 112.6], "iao_charge": -0.12, "iao_charge_in_the_clean_stack": -0.07}], "largest_move_of_a_host_atom_angstrom": {"within 5 Å": 0.07, "beyond": 0.06}, "hirshfeld_spins": {"Ge5": 0.59}, "hyperfine_couplings_MHz": [{"atom": "Ge5", "isotope": "Ge-73", "isotropic": -156.3, "principal_values": [-214.9, -127.8, -126.3]}, {"atom": "Si4", "isotope": "Si-29", "isotropic": -41.1, "principal_values": [-50.8, -36.8, -35.7]}, {"atom": "Si18", "isotope": "Si-29", "isotropic": -32.0, "principal_values": [-39.4, -29.2, -27.3]}, {"atom": "Si23", "isotope": "Si-29", "isotropic": -27.6, "principal_values": [-35.9, -24.1, -22.7]}], "localised_orbitals": [{"eV": -0.47, "spin": "up", "filling": 1.0, "share_on_the_near_atoms": 0.46, "largest_shares": {"Ge5": 0.24}}, {"eV": 1.09, "spin": "down", "filling": 0.0, "share_on_the_near_atoms": 0.73, "largest_shares": {"Ge5": 0.39}}], "included_correction_for_periodic_images_eV": 0.0}], "passivated_in_HSE06": [{"charge": "0", "net_spin_moment_mu_B": 0, "atoms": [{"atom": "Ge5", "bonds_angstrom": {"H112": 1.521, "Si14": 2.413, "Si4": 2.42, "Si13": 2.423}, "bond_angles_degrees": [101.9, 107.3, 110.0, 111.4, 111.9, 114.4], "iao_charge": -0.07, "iao_charge_in_the_clean_stack": -0.07}, {"atom": "H112", "bonds_angstrom": {"Ge5": 1.521}, "iao_charge": -0.01, "iao_charge_in_the_clean_stack": -0.01}], "distances_across_the_defect_angstrom": {"Ge5–H112": 1.52}, "largest_move_of_a_host_atom_angstrom": {"within 5 Å": 0.0, "beyond": 0.0}, "included_correction_for_periodic_images_eV": 0.0, "near_atoms_angstrom": {"H112": [0.36, 0.27, -0.62], "Ge5": [-0.36, -0.27, 0.62], "Si4": [-1.98, -1.89, -0.15], "Si14": [1.24, -1.26, 2.13], "O157": [1.51, 2.36, -0.19], "Si13": [-1.37, 1.43, 2.01], "O161": [-0.35, 2.6, -2.09], "O191": [-1.99, -2.03, -1.79], "O207": [2.19, -2.79, -0.51], "Si126": [0.9, 3.31, -1.37], "O111": [-1.67, -3.35, 0.51], "Si8": [2.9, -2.28, 0.87], "O110": [-3.44, -1.52, 0.47], "O168": [-2.62, 2.82, -0.78], "Si6": [2.54, 2.9, 0.98], "Si138": [-1.91, 2.97, -2.23], "Si23": [-0.02, -2.79, 3.35], "Si18": [-2.82, 0.14, 3.34], "O175": [3.66, 1.48, -2.29]}}], "hydrogen's_vibrations_in_r²SCAN": {"charge": "0", "stretches_with_only_that_bond's_atoms_moving_per_cm": [{"bond": "Ge5–H112", "length_angstrom": 1.52, "with_H": {"harmonic": 2162, "anharmonic_fundamental": 2097}, "with_D": {"harmonic": 1539, "anharmonic_fundamental": 1507}}], "harmonic_modes_of_its_H_with_all_other_atoms_held_per_cm": [548, 641, 2150], "their_zero_point_energy_eV": {"H": 0.207, "D": 0.146}}, "run_times": ["r²SCAN relaxation in our DFT code, 39 runs (211 to 213 atoms): 55 to 827 s each on 16 vCPUs (AMD EPYC, AMD EPYC 9755, AMD EPYC 9R45, Intel Xeon, Intel Xeon 6975P-C, Intel Xeon Platinum 8375C).", "search of the defect's forms with the learned potential PET-MAD, 4 runs (211 to 213 atoms): 118 to 345 s each on 16 vCPUs (AMD EPYC).", "r²SCAN single point with a search for lower states in our DFT code, 8 runs (211 to 213 atoms): 92 to 510 s each on 16 vCPUs (AMD EPYC, AMD EPYC 9755, Intel Xeon).", "r²SCAN rough single points on the proposed forms in our DFT code, 10 runs (211 to 213 atoms): 45 to 182 s each on 16 vCPUs (AMD EPYC, AMD EPYC 9755, AMD EPYC 9R45, Intel Xeon, Intel Xeon 6975P-C).", "HSE06 relaxation in our DFT code, 10 runs (211 to 213 atoms): 253 to 1,342 s each on 16 vCPUs (AMD EPYC, Intel Xeon).", "HSE06 single point with a search for lower states in our DFT code (212 atoms): 30 s on one H200.", "HSE06 single point with a search for lower states in our DFT code, 6 runs (211 to 213 atoms): 491 to 1,494 s each on 32 vCPUs (AMD EPYC, Intel Xeon).", "HISS single point with a search for lower states in our DFT code, 4 runs (211 to 212 atoms): 44 to 57 s each on one H100.", "HISS single point with a search for lower states in our DFT code (212 atoms): 56 s on one H200.", "TASK single point with a search for lower states in our DFT code, 3 runs (211 atoms): 12 to 16 s each on one H100.", "TASK single point with a search for lower states in our DFT code (212 atoms): 88 s on 16 vCPUs (AMD EPYC).", "r²SCAN relaxation in our DFT code (212 atoms): 9 s on one H100.", "relaxations with a learned potential, and not DFT, 7 runs (212 to 213 atoms): 5 to 9 s each on one shared H100.", "HSE06 relaxation in our DFT code (212 atoms): 23 s on one H100.", "HSE06 single point with a search for lower states in our DFT code (212 atoms): 30 s on one H100.", "r²SCAN displacements of hydrogen in our DFT code (212 atoms): 425 s on 16 vCPUs (Intel Xeon)."]}